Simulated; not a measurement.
{"formula": "Lu4Zr3O12", "space_group": "P1", "property": "dielectric response", "method": {"name": "r²SCAN perturbation theory, at 0 K", "program": "dft", "known_error": "In our tests against measurements, in r²SCAN, electronic permittivities under 5, in transition metals' compounds, were typically 10% off (4 crystals), and static ones from 20 to 40 were 16% off (20, mostly measured at room temperature)."}, "notes": ["The indices and the reflectance, at normal incidence, hold well below the gap and above the vibrations, and the polarisability is by Clausius and Mossotti's relation. A single permittivity is a mean over directions, and the single index and the reflectance follow from the mean electronic permittivity. The principal indices are listed lowest first, and the birefringence is their spread.", "Tensors have x along a and y in the plane of a and b, and a Born tensor is that of the atom at its site's listed position, with a row for each direction of the field. An element's sites are numbered in the structure's order.", "The listed frequencies are harmonic, at Γ and transverse, with each degenerate set given once. Stability away from Γ wasn't calculated.", "The static permittivity is for a cell that keeps its shape, so it leaves out any part from a piezoelectric strain.", "The remaining notes are on the crystal's structure and ground state.", "The gap in r²SCAN is typically 20 to 30% too narrow, by our tests."], "structure": {"cell": {"a": 6.299, "b": 6.316, "c": 6.323, "alpha": 99.11, "beta": 99.59, "gamma": 99.35}, "sites": [["Lu", "1a", 0, 0, 0], ["Lu", "1a", 0.0888, 0.5499, 0.2497], ["Lu", "1a", 0.5334, 0.2961, 0.1751], ["Lu", "1a", 0.7014, 0.8251, 0.469], ["Zr", "1a", 0.2505, 0.0791, 0.5487], ["Zr", "1a", 0.3924, 0.6916, 0.8607], ["Zr", "1a", 0.7807, 0.3843, 0.7216], ["O", "1a", 0.0733, 0.5954, 0.9026], ["O", "1a", 0.2138, 0.256, 0.2942], ["O", "1a", 0.3155, 0.7618, 0.544], ["O", "1a", 0.3358, 0.0069, 0.9359], ["O", "1a", 0.4482, 0.3698, 0.7642], ["O", "1a", 0.4697, 0.6304, 0.1752], ["O", "1a", 0.5707, 0.1211, 0.4586], ["O", "1a", 0.7136, 0.7542, 0.8036], ["O", "1a", 0.817, 0.5025, 0.442], ["O", "1a", 0.8163, 0.2733, 0.0268], ["O", "1a", 0.9744, 0.125, 0.6782], ["O", "1a", 0.9806, 0.8699, 0.2945]], "relaxed_in": "r²SCAN", "starting_structure": "a guess, made by putting other elements into another crystal's structure, and relaxing or resizing it with learned potentials"}, "values": {"static_permittivity": 21.0, "electronic_permittivity": 4.33, "ionic_permittivity": 16.7, "refractive_index": 2.08, "principal_refractive_indices": [2.052, 2.092, 2.1], "birefringence": 0.048, "reflectance_below_the_gap": 0.123, "electronic_polarisability_Å3_per_formula_unit": 30.2, "static_permittivity_tensor": [[20.9, -1.2, 0.1], [-1.2, 21.4, -1.5], [0.1, -1.5, 20.7]], "electronic_permittivity_tensor": [[4.37, -0.02, -0.03], [-0.02, 4.33, -0.09], [-0.03, -0.09, 4.3]], "born_charges_e": [{"site": "Lu1", "mean": 3.71, "tensor": [[3.47, 0.03, 0.25], [-0.23, 3.66, -0.02], [0.23, -0.12, 4.01]]}, {"site": "Lu2", "mean": 3.8, "tensor": [[3.61, -0.09, -0.21], [-0.1, 3.97, 0.27], [-0.15, 0.26, 3.8]]}, {"site": "Lu3", "mean": 3.72, "tensor": [[3.69, 0.28, -0.2], [0.45, 3.52, 0.03], [-0.12, -0.08, 3.95]]}, {"site": "Lu4", "mean": 3.71, "tensor": [[3.81, 0, -0.16], [-0.22, 3.83, 0.18], [-0.02, 0.25, 3.49]]}, {"site": "Zr1", "mean": 5.11, "tensor": [[5.43, 0.41, -0.01], [0.34, 5.11, -0.09], [0.13, -0.3, 4.79]]}, {"site": "Zr2", "mean": 5.48, "tensor": [[5.82, -0.64, -0.45], [-0.33, 5.53, -0.94], [-0.58, -0.5, 5.07]]}, {"site": "Zr3", "mean": 5.19, "tensor": [[5.21, -0.05, 0.54], [0.03, 4.99, -0.23], [0.3, -0.25, 5.36]]}, {"site": "O1", "mean": -2.63, "tensor": [[-3.37, -0.82, -0.24], [-0.89, -2.15, -0.12], [-0.27, -0.14, -2.35]]}, {"site": "O2", "mean": -2.54, "tensor": [[-2.2, 0.14, -0.19], [0.18, -2.86, 0.61], [-0.06, 0.67, -2.56]]}, {"site": "O3", "mean": -2.55, "tensor": [[-1.96, 0.34, -0.31], [0.31, -2.84, 0.29], [-0.27, 0.31, -2.85]]}, {"site": "O4", "mean": -2.52, "tensor": [[-2.33, 0.24, 0.05], [0.34, -2.99, -0.33], [0.13, -0.51, -2.24]]}, {"site": "O5", "mean": -2.61, "tensor": [[-2.81, 0.05, 0.04], [0.04, -2.96, -0.69], [0.05, -0.76, -2.05]]}, {"site": "O6", "mean": -2.55, "tensor": [[-2.0, 0.14, -0.37], [0.1, -2.4, 0.27], [-0.34, 0.35, -3.24]]}, {"site": "O7", "mean": -2.53, "tensor": [[-2.76, -0.13, -0.2], [0.07, -2.63, -0.02], [-0.04, 0.08, -2.19]]}, {"site": "O8", "mean": -2.53, "tensor": [[-3.08, -0.29, 0.12], [-0.37, -2.31, 0.03], [0.04, -0.08, -2.19]]}, {"site": "O9", "mean": -2.57, "tensor": [[-2.15, -0.14, 0.36], [-0.22, -2.51, 0.52], [0.33, 0.55, -3.04]]}, {"site": "O10", "mean": -2.58, "tensor": [[-2.63, 0.21, 0.3], [0.2, -2.26, 0.35], [0.1, 0.21, -2.84]]}, {"site": "O11", "mean": -2.61, "tensor": [[-3.43, 0.49, 0.51], [0.53, -2.21, -0.01], [0.47, -0.1, -2.19]]}, {"site": "O12", "mean": -2.51, "tensor": [[-2.33, -0.2, 0.15], [-0.24, -2.49, -0.09], [0.08, 0.16, -2.72]]}], "infrared_active_frequencies_cm-1": [92, 94, 103, 112, 118, 125, 128, 149, 151, 156, 160, 174, 180, 184, 193, 219, 220, 235, 257, 275, 290, 291, 299, 319, 326, 332, 336, 351, 360, 363, 369, 378, 385, 399, 408, 419, 425, 426, 432, 464, 485, 494, 515, 525, 536, 542, 559, 568, 579, 601, 606, 657, 675, 720], "permittivity_that_each_adds": [0.1, 0.1, 0.34, 0.87, 0.47, 0.44, 0.2, 0.55, 0.65, 0.26, 0.07, 0.38, 1.03, 0.55, 0.17, 0.39, 0.06, 0.42, 2.2, 0.18, 0.46, 0.01, 0.4, 0.44, 0.27, 0.34, 0.38, 0.64, 0.19, 1.13, 1.12, 0.41, 0.41, 0.23, 0.24, 0.11, 0.05, 0.09, 0.05, 0.04, 0.03, 0.0, 0.02, 0.02, 0.01, 0.03, 0.0, 0.0, 0.05, 0.04, 0.03, 0.01, 0.01, 0.0], "other_optical_frequencies_cm-1": [], "highest_polar_longitudinal_frequency_cm-1": 725}, "ground_state": {"method": "r²SCAN", "program": "dft", "energy_above_hull_meV_per_atom": 0, "magnetic_order": "none"}, "notes_on_the_results": {"notes": ["Of the 16.7 that the ions add to the mean permittivity, 2.20 comes from the vibration at 257 cm⁻¹ (kinetic energy 59% O and 33% Zr). The lowest vibration that adds 0.1 or more is at 103 cm⁻¹ (85% Lu), and adds 0.34. The polar vibrations' mean frequency, weighted by what each adds and taken over inverse squares, is 197 cm⁻¹.", "The lowest optical vibration's kinetic energy is 73% Lu, 17% Zr and 10% O, and the highest one's 99% O."]}, "run_times": {"this_property": ["r²SCAN DFPT Γ-point phonons, permittivity and Born charges with their ground state (19 atoms, 48 k-points, further k-points of its own for the field's response): 88 s on 16 vCPUs (AMD EPYC)."]}}